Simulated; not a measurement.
{"formula": "La4Pd", "space_group": "I4/m", "property": "plasma frequency and Fermi velocity", "method": {"name": "r²SCAN", "program": "The DFT code and BoltzTraP2 26.3.1", "known_error": "In our tests on 28 metals, its plasma frequencies missed the measured ones by 13% in the median and were mostly too high, most of all in the magnets Fe and FeSn, at 1.7 and 2.6 times the measured."}, "notes": ["BoltzTraP2 interpolated the bands from 2599 irreducible k-points. The sums over the Fermi surface are at 300 K, without spin–orbit coupling. The plasma frequency is Drude's, unscreened. All electrons are taken to have one mean free path λ, which isn't calculated. Correlations that make electrons heavier are left out.", "These are the figures of the magnetic order that is given, and can change much with that order."], "caution": "The crystal's structure or ground state is in some doubt; see the notes after the results.", "structure": {"cell": {"a": 9.326, "c": 3.8}, "sites": [["La", "8h", 0.2406, 0.4262, 0], ["Pd", "2a", 0, 0, 0]], "relaxed_in": "r²SCAN", "starting_structure": "a calculated one from the Alexandria database"}, "values": {"plasma_frequency_eV": 2.94, "rms_fermi_velocity_1e5_m_per_s": 3.33, "resistivity_times_mean_free_path_1e-16_ohm_m2": 20.0, "lowest_plasma_frequency_eV": 2.92, "highest_plasma_frequency_eV": 2.94, "resistivity_times_mean_free_path_along_best_axis_1e-16_ohm_m2": 19.5, "resistivity_times_mean_free_path_along_worst_axis_1e-16_ohm_m2": 20.2}, "ground_state": {"method": "r²SCAN", "program": "dft", "energy_above_hull_meV_per_atom": 51, "magnetic_order": "antiferromagnetic"}, "notes_on_the_results": {"notes": ["The plasma frequency is 2.94 eV in the ab plane and 2.92 along c, with a root mean square of 2.94. On their own k-mesh, these sums have 0.98 states per eV and atom at the Fermi level.", "The resistivity times λ is 20.2 × 10⁻¹⁶ Ω m² in the ab plane and 19.5 along c, with a harmonic mean of 20.0.", "The remaining notes are on the crystal's structure and ground state.", "DFT often gives a metal weak moments that the real one lacks, so this one's may not be real."]}, "run_times": {"this_property": ["r²SCAN single point with band energies, 9 runs (5 atoms, 648 k-points, spin-polarised): from 30 s (bands at 352 k-points) to 75 s (bands at 1,037 k-points) on 16 vCPUs, summing to 6.2 min.", "BoltzTraP2, band interpolation and Boltzmann transport, 4 runs (5 atoms, 10 bands): from 4 s (182 irreducible k-points) to 48 s (2,599 irreducible k-points) on 4 vCPUs (AMD EPYC), summing to 65 s.", "Together these used 1.7 vCPU-hours."]}}